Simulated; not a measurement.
{"formula": "InGaP2", "space_group": "P-4m2", "property": "barrier to an ion's migration", "of": {"ion": "In", "charge": 3, "mechanism": "vacancy", "path": "the easiest"}, "method": {"name": "HSE06 in a supercell, on paths from nudged elastic bands in the learned potential PET-MAD", "program": "The DFT code, with UPET 0.3.1 and ASE 3.30 for the paths", "known_error": "In our tests on 21 barriers of charged defects in insulators, nearly all of them vacancies, HSE06 missed the measured one by 0.16 eV on average and was too low in 17, where r²SCAN missed by 0.13 eV; none of those had a charge of over 2, for which supercells err more."}, "notes": ["The barrier is the least energy, above the lowest form of one isolated vacancy, at which the hops that were found join into an endless path. The energy to make the vacancy, its binding to other defects, and zero-point motion are left out.", "The potential's own values come from structures that the learned potential PET-MAD relaxed and DFT didn't. The potential was trained on r²SCAN, and has no notion of charge.", "HSE06 samples the supercell's whole zone with one special k-point.", "The search follows a limited number of forms and hops, and can miss a lower path.", "Fixed settings of the search for hops, unless a run says otherwise: BFGS relaxes the defect's forms to 0.015 eV/Å or for 150 steps, whichever comes first. A band starts with 5 to 9 images between its ends, and has springs of 1 eV/Å² and the improved tangent. FIRE moves it to 0.3 eV/Å or for 25 steps, and then, with its top image climbing and looser limits for the others, to 0.04 eV/Å or for 80 steps. A band that passes a resting place is split there. A top image that hasn't settled is then moved on its own, by BFGS. A hop is given up if its ends relax to other places, if over 0.12 eV/Å is left on its top image, or if an atom jumps over 2.2 Å between images. In a larger cell BFGS relaxes each form and saddle to 0.01 eV/Å or for 110 steps, with a saddle kept from moving along its band. Any band still running 120 minutes into the search is stopped, and so is any relaxation at 180 minutes.", "Fixed settings of DFT's correction of a hop: it takes up to 10 quasi-Newton steps, which start from the potential's force constants and move no atom over 0.2 Å. They end once the next is predicted to change the energy by under 0.02 eV, or 0.06 after the last that is allowed, and that change is added. A saddle whose first forces reach 0.15 eV/Å (rms) is also tested by a step off it, if any step is left. HSE06 takes its own such steps after the semilocal functional's, from that one's geometry and force constants wherever it has settled the cell.", "The remaining notes are on the crystal's structure and ground state.", "The gap in r²SCAN is typically 20 to 30% too narrow, by our tests."], "caution": "Some of these results are doubtful; see the notes after them.", "structure": {"cell": {"a": 4.002, "c": 5.718}, "sites": [["In", "1a", 0, 0, 0], ["Ga", "1c", 0.5, 0.5, 0.5], ["P", "2g", 0, 0.5, 0.2714]], "relaxed_in": "r²SCAN", "starting_structure": "an ordered model of a disordered alloy, made by putting other elements into a structure from the Materials Project or the Crystallography Open Database and relaxing it with the learned potential PET-OMat"}, "values": {"barrier_eV": 1.67, "path_crosses_the_crystal": "in the ab plane", "hops_calculated_in_DFT": [{"between": "two In sites", "length_Å": 4.0, "direction": "along a", "saddle_above_the_lowest_form_eV": 1.67}], "neighbours_of_the_moving_ion": {"at_the_limiting_saddle": "3 P at 2.43 to 2.67 Å, 2 more P at 3.01 Å and 2 Ga at 3.26 Å", "nearest_other_atom_there": "P at 3.62 Å", "nearest_P_there_had_they_not_moved": "2.15 to 2.79 Å", "nearest_P_when_it_is_on_its_lattice_site": "4 at 2.53 Å"}, "by_the_learned_potential_alone": {"barrier_without_size_correction_eV": 1.08, "energies_along_the_limiting_hop_without_size_correction_eV": [0.0, 0.64, 0.9, 1.08, 1.07, 1.08, 0.8, 0.31, 0.0], "limiting_hop_bows_by_Å": 0.7}}, "ground_state": {"method": "r²SCAN", "program": "dft", "energy_above_hull_meV_per_atom": 29, "magnetic_order": "none"}, "notes_on_the_results": {"notes": ["The supercell has 64 atoms and repeats every 11.4 Å, with the crystal's lattice held. The vacancy is made by removing In³⁺, against a uniform background charge, so no polaron goes with it. A real vacancy may take a lower charge than that. The lattice is r²SCAN's, and HSE06's own could give another barrier. The potential has no notion of charge, so its own energies may be those of another charge.", "The barrier isn't corrected for the strain between the defect and its periodic copies, which is often worth 0.1 eV. The potential's correction, from a cell of 256 atoms (19.7 Å), wasn't applied, since the potential is too far from HSE06 here. By a sum over point charges, the charge's interaction with its copies makes the barrier too high by about 1.0 eV divided by the static permittivity, which wasn't calculated.", "For comparison, r²SCAN by the DFT code puts the limiting saddle 1.64 eV above the same form of the vacancy, in the same supercell, where HSE06 has 1.67.", "On the vacancy as r²SCAN had relaxed it, HSE06 found forces of 0.06 eV/Å (rms), so small that the gain from relaxing was only estimated. On the saddle as r²SCAN had relaxed it, HSE06 found forces of 0.07 eV/Å (rms), and took 1 step, which moved atoms by up to 0.12 Å.", "HSE06's barrier was sought only for the easiest path. In the semilocal functional, the easiest path takes 1.64 eV, and joining hops into one network in all three directions takes 3.55 eV with a size correction, by a calculation that rests partly on structures which only the potential relaxed. The search tries no hop longer than 6.3 Å, and the 3.55 eV hop is nearly that long, so it may have missed a lower path. The 3.55 eV is by In's own sites alone, and a path by way of Ga's is probably lower.", "In the supercell the potential has 1.08 eV for the saddle that limits its own easiest path, and on the same structures, with no atom moved, a second potential, PET-OMat, has 1.06 eV.", "The remaining notes are on the crystal's structure and ground state.", "Another structure of this formula, one from Alexandria in space group I-42d, lies 17 meV per atom below the crystal."]}, "run_times": {"this_property": ["HSE06 single point, 4 runs: from 7 s (4 atoms, 64 k-points) to 61 s (63 atoms, 1 k-point, charged cell) on 16 vCPUs, summing to 3.0 min.", "r²SCAN single point, 11 runs: from 5 s (4 atoms, 64 k-points) to 23 s (63 atoms, 1 k-point, charged cell) on 4 vCPUs, summing to 3.5 min.", "The learned potential PET-MAD, relaxations and nudged elastic bands for a vacancy's hops (63 atoms, at least 3 paths, minima and saddles relaxed again with 255 atoms): 2.3 min on 16 vCPUs (AMD EPYC).", "The learned potential PET-MAD, finite-difference Hessian to precondition DFT's steps, 2 runs (63 atoms): 51 to 53 s each on 4 vCPUs (AMD EPYC).", "Together these used 1.8 vCPU-hours."]}}